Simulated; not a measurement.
{"formula": "Zn2RhF8", "space_group": "C2/m", "property": "refractive index and optical absorption", "method": {"name": "r²SCAN by independent particles, moved to HSE06's gap, without excitons, local fields, phonons or spin–orbit coupling", "program": "dft", "known_error": "We have no test on magnets, and in our tests on 54 other crystals with direct gaps over 1.2 eV, it missed the refractive index measured below the gap by 3% on average."}, "notes": ["The onsets share the error of HSE06's gap. In our one test on a magnet of a 4d or 5d metal HSE06's gap was about 2 eV wider than the measured one, and in 44 magnetic insulators of 3d metals it missed by 0.7 eV on average.", "Coordinates of k are in the reciprocal axes of the conventional cell.", "The remaining notes are on the crystal's structure and ground state.", "r²SCAN can choose the wrong magnetic order, or give one to a crystal that really has none."], "caution": "Some of these results are doubtful; see the notes after them.", "values": {"refractive_index_at_long_wavelengths": 1.76, "electronic_permittivity": 3.09, "refractive_index_at_589_nm": 1.89, "refractive_index_at_589_nm_by_polarisation": {"at 40° from c": 1.79, "at 38° from a": 1.93, "along b": 1.96}, "birefringence_at_long_wavelengths": 0.145, "birefringence_at_589_nm": 0.169, "abbe_number": null, "onset_of_direct_absorption_at_1_per_μm_eV": 2.32, "onset_above_band_gap_eV": 0.12, "onset_of_direct_absorption_at_10_per_μm_eV": 2.4, "direct_absorption_at_589_nm_per_μm": 0, "efficiency_of_an_ideal_solar_cell_0.5_μm_thick_by_direct_absorption_percent": 7.9}, "structure": {"cell": {"a": 9.241, "b": 6.808, "c": 4.186, "beta": 91.65}, "sites": [["Zn", "4i", 0.3786, 0, 0.2384], ["Rh", "2a", 0, 0, 0], ["F", "4i", 0.1723, 0, 0.281], ["F", "4i", 0.4051, 0, 0.7411], ["F", "8j", 0.0998, 0.2, 0.7765]], "relaxed_in": "r²SCAN", "starting_structure": "a calculated one from the Alexandria database"}, "ground_state": {"method": "r²SCAN", "program": "dft", "energy_above_hull_meV_per_atom": 55, "magnetic_order": "ferromagnetic", "kind_of_order_is_decided_in_this_method": false}, "notes_on_the_results": {"notes": ["Every transition is moved up by 1.79 eV, which makes the least direct gap 2.19 eV, as in HSE06. That is also its band gap.", "The transition across r²SCAN's least direct gap, at the zone-boundary point k = (1, 0, 0), is forbidden or nearly so: its Kane energy 2|p|²/m is under 0.01 eV. No transition at that point up to 3.0 eV higher has a mean Kane energy of 1 eV.", "The polarisations' onsets lie close together: their spread, from where one reaches 1 per μm to where all do, is 0.03 eV.", "Up to 9 eV, the mean ε₂, smoothed by 0.1 eV, has 5 peaks, of which the lowest in energy and the most prominent are 1.5 at 2.5 eV, 1.3 at 4.0 eV, 2.8 at 6.4 eV and 2.4 at 7.9 eV.", "The mean index doesn't rise from 656 nm to 486, where it is 1.84 and 1.27, so it has no Abbe number.", "Sunlight (AM1.5G) offers 10.7 mA/cm² above the band gap of 2.19 eV, of which a film 500 nm thick on a mirror, with no reflection at its front, absorbs 4.6. With only the radiative loss of a perfect absorber with that gap, a film's efficiency would be 7.9%. That is as uncertain as the absorption near the edge.", "The shift exceeds the gap that it corrects, so the strength of the absorption near the edge is uncertain. Where that absorption is strong, the index is uncertain too, even at long wavelengths. In a magnet one shift for all transitions is crude, and those within an ion's own shell, which colour many such crystals, are missing. Its magnetic order, with its orbitals, has less symmetry than the given structure, and so adds to any difference between polarisations. Domains, or warmth, would average that part out.", "The remaining notes are on the crystal's structure and ground state.", "The magnetic order is undecided, since the lowest states are too close to rank with confidence.", "The gap depends on the order: in r²SCAN and on the same k-points, another state, with opposed spins and no net moment, has a gap that is 0.06 eV wider.", "Without a U, the gap in r²SCAN of a compound with moments on an open d shell can be several times too narrow.", "The ground state leaves out spin–orbit coupling, which is strong on Rh, and can change or remove the moments, and with them the order and any gap."]}, "run_times": {"this_property": ["HSE06 single point with band energies (11 atoms, 48 k-points, bands at 6 k-points, spin-polarised): 33 s on 16 vCPUs (AMD EPYC).", "r²SCAN single point with independent-particle optics, 2 runs (11 atoms, 315 k-points, spin-polarised): 44 s (1 k-point for the optics, 19 empty bands) and 6.0 min (36 empty bands, k·p interpolation between the k-points) on 16 vCPUs (AMD EPYC).", "Together these used 2.0 vCPU-hours."]}}